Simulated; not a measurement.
{"step": "SiHCl3* → SiHCl2* + Cl*", "covered_by": "PF3*, 6 in the cell, or 3.8 a nm²", "face": "IrSi(011)", "about": "Part of a network of reactions for the thermal atomic layer deposition of IrSi on itself. The slab was cut from the crystal at rev-vdW-DF2's lattice (a = 5.556, b = 3.295, c = 6.265 Å), and is 7.4 Å thick, with its lowest 50% of atoms held and Si outermost. In rev-vdW-DF2 it had the lowest surface energy, by only 1 to 3%, of 38 endings of 9 low-index faces that aren't polar, each in its smallest cell, at chemical potentials midway between those of the film's equilibria with its two neighbouring solids. In rev-vdW-DF2's tests of this slab with Cl, CO and an adatom, a finer k-mesh than the energies' moved an energy of adsorption by up to 0.03 eV (1.6%), and more held layers by 0.07 eV (4.1%), where the percentages are of those energies' mean size.", "method": "Plane-wave PAW DFT in our DFT code. rev-vdW-DF2 made the structures and vibrations, from starts that learned potentials proposed, and r²SCAN+rVV10, optB88-vdW and RPBE are single points on those structures. optB88-vdW is close kin to rev-vdW-DF2, so their agreement shows little. RPBE has no dispersion, so it binds large fragments too weakly, to the slab and to each other. A star marks what is adsorbed. Energies are electronic, with no zero-point energy unless they say so. PET-MAD ran with D3 dispersion. The slab is Ir48Si48, with its lowest 48 atoms held, in a cell of 1.57 nm² by 25 Å, with a dipole correction. Its k-mesh is 2×2 shifted for structures and 2×2 shifted for energies, which are extrapolated from a Gaussian smearing of 0.2 eV. Each energy had a search for lower electronic states. rev-vdW-DF2's also tested for a magnet, and the other methods have spin only where it found one. In a bond or a structure the slab's atoms are marked (s) and the layer's (l), and z is from the slab's highest atom under the layer alone. Atoms count as bonded within 1.22 times the sum of their covalent radii plus 0.1 Å, and hollows of different stacking aren't told apart. Wavenumbers are with the slab held still, so by the reduced mass the stretch of a bond to one of its atoms is too low, by up to about half where that atom is much the lighter. The layer is held still too, so the stretch of a heavy atom's bond to one of its light atoms can be several times too low. The layer's copies are spectators, and whatever the equation names is added to them. Every structure has that same count, which stay whole on the slab but are arranged anew, and its energy is taken against the layer alone, as its own search arranged it, which needn't be the lowest way. What is added can squeeze the spectators into the rest of a small cell, which can cost more than on a wide face at this coverage. Only a metal atom that is added, bare or in a complex, may bond to spectators, and not if one of its ligands is their like. Any other bond to one counts as another species, and so as another step. Whether such a layer would form, or last at a process's temperature, isn't tested here. Each reactant and product is at its lowest found, in a cell of its own with the whole layer. But SiHCl3* was sought by landing the free molecule, so a lower form may lie behind a barrier. A path may pass through such a form, and the values still count from the given one.", "the_layer_alone_in_rev-vdW-DF2": {"copies_by_their_bonds": {"P to 1 Ir": 6}}, "search": "The learned potential PET-MAD began 18 scans and 40 guesses with the bonds half made, tried tops in 80 further arrangements of the spectators, and refined the lowest. DFT tried 3 of its lowest paths, and a lower one may exist. Moves between sites, of the spectators too, are taken to be faster than the step.", "known_errors": ["Against 15 barriers of small molecules on Ru, Rh, Ir and NiAl, derived from measurements (three are those of functionals that match molecular beams, one of them RPBE), the mean absolute error was 0.41 eV (46% of the mean size) in rev-vdW-DF2, 0.50 (55%) in r²SCAN+rVV10, 0.35 (39%) in optB88-vdW and 0.16 (18%) in RPBE. On average rev-vdW-DF2 put the 7 from the gas 0.56 eV (77%) too low, the 5 splittings on the surface 0.29 eV (31%) too low and the 3 recombinations 0.28 eV (22%) too high. In rev-vdW-DF2, 29 differences between them of over 0.2 eV (0.87 on average) were 58% off, and 86% had the right sign. So rev-vdW-DF2 missed our pass mark (0.2 eV and 25%, with differences under 50% off and 85% right in sign). RPBE met it. Trends between faces are barely tested. No measured case had a halogen, a precursor or a large ligand, or was on Mo or a silicide.", "That check is of clean faces. Among spectators only two values were checked, water's binding among O on Ru and CO's barrier to burning among O on Rh (with 0.44 of a layer, against the measured 0.5), and the mean absolute error was 0.18 eV (20% of the mean size) in rev-vdW-DF2, 0.33 (37%) in r²SCAN+rVV10, 0.18 (21%) in optB88-vdW and 0.27 (30%) in RPBE. These are too few for a pass.", "A lower arrangement may exist. A fragment that is no step's reactant has seldom had such a start.", "Of 161 random states and tops on covered faces, a search twice as long from another seed found one lower by over 0.1 eV for 29 (18%), by 1.12 eV at most, and only a higher one for 25. It found one for 1 of the 2 that had none.", "In 14 random cases with no spin in the narrower cells, VASP's r²SCAN+rVV10 gave the saddles' heights over their two ends within 0.008 eV of this program's on average (1.0% of their mean size), and 0.04 eV at worst."], "outcome": "The top is a saddle that was converged on DFT's forces, with a negative curvature along its mode. DFT relaxations from its two sides gave the structures before and after it. Those could stop at 0.05 eV/Å, so either may be a shelf and no true minimum.", "top_above_the_reactants_eV": {"covered": {"rev-vdW-DF2": 1.23, "r²SCAN+rVV10": 1.2, "optB88-vdW": 1.28, "RPBE": 2.2, "range": "1.00 eV, 68% of their mean size (0.08 eV without RPBE)"}}, "top_above_the_free_molecule_eV": {"covered": {"rev-vdW-DF2": 0.89, "r²SCAN+rVV10": 0.8, "optB88-vdW": 0.78, "RPBE": 2.4, "range": "1.62 eV, 133% of their mean size (0.11 eV without RPBE)", "signs": "agree"}}, "rates": {"about": "By transition-state theory, at kT/h over the highest in free energy of the top and the two sides, with no tunnelling, diffusion or count of equivalent paths. Where two fragments meet, a constant is per site, and is to be multiplied by both coverages. The adsorbate's atoms vibrate harmonically on a rigid slab, with imaginary modes and those under 50 cm⁻¹ raised to that, which understates the entropy of what is loosely bound. They leave out the layer's own vibrations and the entropy of its arrangements. The products apart have no energy here, so no rise to them is counted.", "°C": [200, 300, 400], "forward": {"rev-vdW-DF2_zero_point_change_to_the_top_eV": -0.04, "rev-vdW-DF2_prefactor_over_the_top_at_300_°C_per_s": "5.7e+11", "log10_rate_constant_per_s": {"rev-vdW-DF2": [-1.0, 1.2, 2.8], "r²SCAN+rVV10": [-0.6, 1.6, 3.1], "optB88-vdW": [-1.5, 0.8, 2.5], "RPBE": [-11.3, -7.3, -4.4], "range": [10.7, 8.9, 7.5], "range_without_RPBE": [0.9, 0.8, 0.6]}}, "from_the_gas": {"about": "Of an ideal gas that is trapped at every collision, and then either leaves or takes this step, on 15 sites a nm². It assumes a free way to where the path begins, which may be a ready hole in the layer, so the real chance may be orders of magnitude lower.", "collisions_per_site_and_s_at_10_Pa": [6900.0, 6300.0, 5800.0], "log10_chance_per_collision_if_the_way_in_is_free": {"rev-vdW-DF2": [-13.9, -12.1, -10.8], "r²SCAN+rVV10": [-13.0, -11.3, -10.1], "optB88-vdW": [-12.7, -11.1, -10.0], "RPBE": [-30.0, -25.3, -22.1], "range": [17.3, 14.2, 12.1], "range_without_RPBE": [1.2, 1.0, 0.8]}}}, "in_rev-vdW-DF2": {"apart": {"SiHCl3*": "it lies clear of the slab"}, "along_the_path": {"before": {"eV_against_the_top_on_the_structures_mesh": -1.15, "parting_Cl1–Si2_Å": 2.04, "bonded": "it lies clear of the slab"}, "top": {"eV_against_the_top_on_the_structures_mesh": 0.0, "parting_Cl1–Si2_Å": 2.36, "bonded": "Cl to 1 Si"}, "after": {"eV_against_the_top_on_the_structures_mesh": -1.12, "parting_Cl1–Si2_Å": 3.55, "bonded": "Cl to 1 Si; Si to 1 Si"}}, "at_the_top": {"bonds_to_the_slab_Å": {"Cl1–Si(s)": [2.27]}, "own_bonds_Å": {"Cl1–Si2": 2.36, "Si2–H3": 1.49, "Si2–Cl4": 2.06, "Si2–Cl5": 2.05}, "bader_charge_e": -0.23, "bader_charges_e": {"Cl1": -0.66, "Si2": 2.4, "H3": -0.56, "Cl4": -0.7, "Cl5": -0.71}, "work_function_eV": {"the_layer_alone": 5.29, "with_it": 5.31}, "wavenumbers_cm-1": "263i 33 52 79 93 107 156 166 216 256 416 561 607 739 2131", "to_the_nearest_spectators_Å": ["H3–F(l) 2.42", "Cl1–F(l) 2.98", "Cl1–F(l) 2.99"], "structure_Å": "Cl1 0.00 0.00 2.34; Si2 -1.04 -2.07 2.77; H3 -2.04 -3.13 2.51; Cl4 -1.70 -1.36 4.59; Cl5 0.74 -3.06 2.95; Si(s) 0.09 0.44 0.11; F(l) -4.40 -3.21 3.06; F(l) 2.90 0.47 2.83; F(l) -0.67 2.84 2.97"}}, "notes": ["The clean face's top is no saddle.", "In RPBE the reactant lies above the free molecule at this structure, so barriers and rates from that state mean little there."], "run_times": ["a search for a fragment's layers with the learned potential PET-MAD (144 atoms): 4,819 s on 16 vCPUs (AMD EPYC).", "anneals by molecular dynamics, and relaxations with a learned potential, and not DFT (120 atoms): 139 s on one shared H100.", "relaxations with a learned potential, and not DFT (120 atoms): 2 s on one shared H100.", "rev-vdW-DF2 relaxation of a slab in our DFT code, 5 runs (120 atoms): 153 to 382 s each on 16 vCPUs (AMD EPYC).", "rev-vdW-DF2 single point on a slab in our DFT code, with a search for lower electronic states, 3 runs (120 to 125 atoms): 32 to 978 s each on 16 vCPUs (AMD EPYC, Intel Xeon).", "a search for a fragment's poses with the learned potential PET-MAD (101 atoms): 462 s on 16 vCPUs (AMD EPYC).", "a search for a step's saddles with the learned potential PET-MAD, 2 runs (101 to 125 atoms): 2,096 to 2,416 s each on 16 vCPUs (AMD EPYC, Intel Xeon).", "a search for a fragment's poses among spectators with the learned potential PET-MAD (125 atoms): 908 s on 16 vCPUs (Intel Xeon).", "rev-vdW-DF2 search for a saddle and its ends in our DFT code, with the learned potential PET-MAD choosing the steps (125 atoms): 5,113 s on 16 vCPUs (Intel Xeon).", "r²SCAN+rVV10 single point on a slab in our DFT code, with a search for lower electronic states, 2 runs (120 to 125 atoms): 251 to 409 s each on 16 vCPUs (AMD EPYC, Intel Xeon).", "optB88-vdW single point on a slab in our DFT code, with a search for lower electronic states, 2 runs (120 to 125 atoms): 47 to 62 s each on 16 vCPUs (AMD EPYC).", "RPBE single point on a slab in our DFT code, with a search for lower electronic states, 2 runs (120 to 125 atoms): 48 to 97 s each on 16 vCPUs (AMD EPYC, Intel Xeon).", "rev-vdW-DF2 force constants of an adsorbate by finite differences in our DFT code (125 atoms): 1,637 s on 16 vCPUs (Intel Xeon)."]}